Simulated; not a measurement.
{"formula": "Mg6In5Sn", "space_group": "Cmmm", "property": "Bader charges", "method": {"name": "r²SCAN, with Bader's analysis of the density", "program": "our DFT code", "known_error": "In our tests on over 100 crystals, our DFT code's and VASP's mean charges of an element differed by 0.01 e in the median, and by about 0.3 e at most, in perchlorates, where our DFT code's match a calculation with all the electrons."}, "notes": ["Sites are numbered by element in the order of the structure's list, and are given only where an element's atoms differ by 0.05 e or more.", "A Bader charge is not an oxidation state: in a salt it's usually smaller, and in an alloy it also counts how the atoms share the space.", "Our own script averages the atoms' charges, and gives any maximum of the density on a bond between two like atoms of a non-metal or metalloid to those atoms.", "Electrons between the atoms, as in an electride, count as an atom's unless the density has a maximum there.", "The values leave out spin–orbit coupling."], "values": {"mean_charges_e": {"Mg": 1.43, "In": -1.38, "Sn": -1.63}, "charges_of_unlike_sites_e": {"In1": -1.44, "In2": -1.43, "In3": -1.31}, "mean_basin_volumes_Å3": {"Mg": 8.2, "In": 36.9, "Sn": 40.0}}, "structure": {"cell": {"a": 4.568, "b": 13.708, "c": 8.746}, "sites": [["Mg", "4k", 0, 0, 0.25], ["Mg", "8n", 0, 0.3335, 0.2485], ["In", "2b", 0.5, 0, 0], ["In", "4i", 0, 0.1661, 0], ["In", "4j", 0, 0.1691, 0.5], ["Sn", "2c", 0.5, 0, 0.5]], "relaxed_in": "r²SCAN", "starting_structure": "a calculated one from the Alexandria database"}, "ground_state": {"method": "r²SCAN", "program": "our DFT code", "energy_above_hull_meV_per_atom": 31, "magnetic_order": "none"}, "notes_on_the_results": {"notes": ["The remaining notes are on the crystal's structure and ground state.", "The crystal's relaxation began in space group C2/m with 12 atoms in the primitive cell, and ended within 0.03 Å of the higher symmetry of space group Cmmm."]}, "run_times": {"this_property": ["Our DFT code, r²SCAN single point with Bader charges (12 atoms, 324 k-points): 16 s on 16 vCPUs (AMD EPYC)."]}}